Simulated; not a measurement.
{"formula": "TlHgBr5", "space_group": "C2/c", "property": "Bader charges", "method": {"name": "r²SCAN+rVV10, with Bader's analysis of the density", "program": "our DFT code", "known_error": "In our tests on over 100 crystals, our DFT code's and VASP's mean charges of an element differed by 0.01 e in the median, and by about 0.3 e at most, in perchlorates, where our DFT code's match a calculation with all the electrons."}, "notes": ["A Bader charge is not an oxidation state: in a salt it's usually smaller, and in an alloy it also counts how the atoms share the space.", "Our own script averages the atoms' charges, and gives any maximum of the density on a bond between two like atoms of a non-metal or metalloid to those atoms.", "The values leave out spin–orbit coupling."], "caution": "The crystal's structure or ground state is in some doubt; see the notes after the results.", "structure": {"cell": {"a": 10.461, "b": 9.974, "c": 10.252, "beta": 115.5}, "sites": [["Tl", "4e", 0, 0.4235, 0.25], ["Hg", "4a", 0, 0, 0], ["Br", "4e", 0, 0.9184, 0.25], ["Br", "8f", 0.045, 0.2892, 0.482], ["Br", "8f", 0.216, 0.4112, 0.8536]], "relaxed_in": "r²SCAN+rVV10", "starting_structure": "a calculated one from the Alexandria database"}, "values": {"mean_charges_e": {"Tl": 1.09, "Hg": 0.78, "Br": -0.37}, "mean_basin_volumes_Å3": {"Tl": 24.6, "Hg": 22.0, "Br": 37.8}}, "ground_state": {"method": "r²SCAN+rVV10", "program": "our DFT code", "energy_above_hull_meV_per_atom": 94, "magnetic_order": "none"}, "notes_on_the_results": {"notes": ["The basins leave out 2% of the cell, where the density is under 0.001 electrons per bohr³.", "The remaining notes are on the crystal's structure and ground state.", "The crystal's relaxation moved far from the starting structure.", "At its size, the gap in r²SCAN+rVV10 is typically 20 to 40% too narrow, by our tests, and can be under half the real one."]}, "run_times": {"this_property": ["Our DFT code, r²SCAN+rVV10 single point with Bader charges (14 atoms, 100 k-points): 29 s on 16 vCPUs (Intel Xeon)."]}}